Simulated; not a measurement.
{"formula": "Sr2Co2O5", "space_group": "Ima2", "property": "electric field gradients and quadrupole couplings", "method": {"name": "r²SCAN+U (U = 2.3 eV on Co)", "program": "dft", "known_error": "In our tests on 74 crystals, none a known magnet or with a U, 83 quadrupole couplings lay typically 10% from the measured ones, but small ones can be far off, and in four salts with nearly degenerate d orbitals Fe's Mössbauer splittings were mostly 1.6 to 3 times too large."}, "notes": ["The gradients are for atoms at rest. Vzz is the tensor's principal value of largest size. A coupling is the size of eQVzz/h, for the isotope's tabulated quadrupole moment Q (Stone, IAEA, INDC(NDS)-0833, 2021). A site's number counts its element's sites in the structure's order.", "The gradients are those of the magnetic state, whose order, uneven filling of the orbitals or slight distortion can give a site a gradient or an asymmetry that the structure's symmetry forbids. Where it makes a site's atoms differ, the largest is given. An NQR line leaves out the hyperfine field of that order, which would split it.", "The remaining notes are on the crystal's structure and ground state.", "A real form can lie above another if it is made at high pressure or temperature. DFT can also misrank two forms, as r²SCAN puts rutile above anatase, and hcp Co above bcc.", "r²SCAN+U can choose the wrong magnetic order, or give one to a crystal that really has none."], "caution": "Some of these results are doubtful; see the notes after them.", "structure": {"cell": {"a": 16.097, "b": 5.471, "c": 5.367}, "sites": [["Sr", "8c", 0.1098, 0.0094, 0], ["Co", "4a", 0, 0, 0.4979], ["Co", "4b", 0.25, 0.5624, 0.0354], ["O", "4b", 0.25, 0.6185, 0.3901], ["O", "8c", 0.0043, 0.7486, 0.2494], ["O", "8c", 0.1436, 0.0311, 0.4878]], "relaxed_in": "r²SCAN+U (U = 2.3 eV on Co)", "starting_structure": "a measured one from the Crystallography Open Database"}, "values": {"sites": {"Sr": {"Vzz_1e21_V_per_m2": -4.97, "asymmetry": 0.37, "isotope": "87Sr", "quadrupole_coupling_size_MHz": 36.6, "highest_NQR_line_MHz": 6.04}, "Co1": {"Vzz_1e21_V_per_m2": -10.6, "asymmetry": 0.5, "Vzz_axis": "at 72° to its shortest bond (to O)", "isotope": "59Co", "quadrupole_coupling_size_MHz": 108, "highest_NQR_line_MHz": 22.4}, "Co2": {"Vzz_1e21_V_per_m2": -6.85, "asymmetry": 0.94, "Vzz_axis": "at 72° to its shortest bond (to O)", "isotope": "59Co", "quadrupole_coupling_size_MHz": 69.5, "highest_NQR_line_MHz": 13.5}, "O1": {"Vzz_1e21_V_per_m2": 6.1, "asymmetry": 0.76, "isotope": "17O", "quadrupole_coupling_size_MHz": 3.78, "highest_NQR_line_MHz": 1.04}, "O2": {"Vzz_1e21_V_per_m2": 12.7, "asymmetry": 0.09, "isotope": "17O", "quadrupole_coupling_size_MHz": 7.84, "highest_NQR_line_MHz": 2.35}, "O3": {"Vzz_1e21_V_per_m2": 5.12, "asymmetry": 0.12, "isotope": "17O", "quadrupole_coupling_size_MHz": 3.17, "highest_NQR_line_MHz": 0.948}}}, "ground_state": {"method": "r²SCAN+U", "program": "dft", "energy_above_hull_meV_per_atom": 28, "magnetic_order": "ferrimagnetic", "kind_of_order_is_decided_in_this_method": false}, "notes_on_the_results": {"notes": ["By Löwdin's projections, Co1's d orbitals hold 7.15 electrons, and dxy + dx²−y² − (dxz + dyz)/2 − dz² is −0.56, with z along the axis of Vzz; Co2's d orbitals hold 7.00 electrons, and dxy + dx²−y² − (dxz + dyz)/2 − dz² is −0.46, with z along the axis of Vzz. These counts move charge from anions to cations, so they compare only between sites with like neighbours, and to about 0.03 electron. A positive imbalance makes Vzz more positive, but uneven p orbitals, which aren't counted, often outweigh it.", "At Sr, O1, O2 and O3, a coarser mesh of k-points may change the gradient by up to a quarter, or by 0.04 × 10²¹ V/m² where it is small.", "Where the asymmetry is near 1, Vzz's sign and axis say little.", "The remaining notes are on the crystal's structure and ground state.", "Another structure of this formula, one from the Materials Project in space group Pnma, lies 26 meV per atom below the crystal.", "The magnetic order is undecided, since the lowest states are too close to rank with confidence.", "The electrons with a U may settle in several states, and this is the lowest that a search found in this cell.", "The crystal comes out as a metal with its U, which suits insulators: a U favours moments, and an order of charges or orbitals that would open a gap can be missed."]}, "run_times": {"this_property": ["r²SCAN+U single point with electric field gradients, 2 runs (18 atoms, spin-polarised): 99 s (392 k-points) and 3.0 min (768 k-points) on 16 vCPUs (AMD EPYC).", "r²SCAN+U single point (18 atoms, 392 k-points, spin-polarised): 94 s on 16 vCPUs (AMD EPYC).", "Together these used 99 vCPU-minutes."]}}